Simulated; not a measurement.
{"formula": "In2Se3", "space_group": "P6_1", "property": "vacancy", "of": {"defect": "Se vacancy", "site": ["Se", "6a", 0.0748, 0.346, 0.1462], "charge": 0}, "method": {"name": "r²SCAN+rVV10 supercell, relaxed in a fixed cell", "program": "dft", "known_error": "In 25 pure metals the vacancy's energy was 0.3 eV from the measured one on average and up to 1.1 eV off, and five vacancies other than O's in compounds with a gap were 0.2 to 1.1 eV too low; no alloy or metallic compound was checked, and of magnetic compounds only two oxides, whose O vacancies were 0.3 and 0.9 eV too high."}, "notes": ["It is in a supercell of 90 atoms that repeats every 12.5 Å.", "In the compound the chemical potential of Se is at most its element's, and wherever it is lower, the vacancy costs less by as much.", "Only the neutral defect was calculated, though in a crystal with a gap a charged one may cost less.", "An element's sites are numbered in the order in which the structure lists them.", "The remaining notes are on the crystal's structure and ground state.", "The gap in r²SCAN+rVV10 is typically 20 to 30% too narrow, by our tests."], "structure": {"cell": {"a": 7.192, "c": 19.346}, "sites": [["In", "6a", 0.0096, 0.3109, 0], ["In", "6a", 0.0167, 0.6717, 0.1389], ["Se", "6a", 0.0305, 0.6643, 0.3514], ["Se", "6a", 0.0418, 0.6946, 0.0029], ["Se", "6a", 0.0748, 0.346, 0.1462]], "relaxed_in": "r²SCAN+rVV10", "starting_structure": "a measured one from the Crystallography Open Database"}, "values": {"formation_energy_with_its_atom_put_in_its_element_eV": 1.49, "the_same_with_no_atom_moved_eV": 2.86, "element_as": "trigonal Se (space group P3_121)", "change_of_net_moment_muB": 0.0}, "ground_state": {"method": "r²SCAN+rVV10", "program": "dft", "energy_above_hull_meV_per_atom": 0, "magnetic_order": "none"}, "notes_on_the_results": {"notes": ["Of the sites that DFT relaxed, the cheapest is Se3.", "Relaxing moves the nearest atoms: 3 In by between 0.56 Å inwards and 0.59 Å outwards. The only distance that shortens by 0.4 Å or more, to under 3.6 Å, is In–In, from 4.16 to 2.91 Å.", "The crystal's gap in r²SCAN+rVV10 is 1.50 eV, and the vacancy leaves no level deep in it, and no free electrons or holes. Its filled levels lie in the valence band or near it, so any electrons that it frees lie that low, which doesn't rule out a deep donor.", "A learned potential (PET-OMat) gave DFT its first guesses, and found no other low minimum by pushing the atoms around this vacancy. From the undistorted crystal, DFT reached the same energy. Also relaxed: Se1 from its first guess, 0.32 eV higher (its largest move is In's 0.66 Å and its shortest new contact is In–In at 2.97 Å); Se2, 0.36 eV higher (its largest move is In's 0.80 Å and its shortest new contact is In–In at 2.84 Å); Se1 from a pushed guess, 0.79 eV higher (its largest move is In's 1.26 Å and its shortest new contact is In–In at 2.88 Å)."]}, "run_times": {"this_property": ["The learned potential PET-OMat, relaxations of a supercell with a vacancy (89 atoms, 3 defect positions): 2.0 min on 16 vCPUs (Intel Xeon).", "r²SCAN+rVV10 relaxation in a fixed cell, 10 runs (4 k-points): from 82 s (89 atoms, 8 steps) to 3.2 min (89 atoms, 9 steps) on 16 vCPUs, summing to 20 min.", "r²SCAN+rVV10 single point, 22 runs (89 atoms): from 48 s (4 k-points) to 2.6 min (18 k-points) on 16 vCPUs (AMD EPYC), summing to 36 min.", "r²SCAN+rVV10 single point (30 atoms, 12 k-points): 33 s on 4 vCPUs (AMD EPYC).", "Together these used 15 vCPU-hours.", "Its runs, timed or not, include those on the perfect crystal, but not any shared ones behind its element's energy."]}}